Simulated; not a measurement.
{"formula": "ZrS2", "space_group": "P-3m1", "property": "point defect", "of": {"defect": "Al on Zr's site"}, "method": {"name": "r²SCAN+rVV10 supercell at one k-point, searched from several starting structures in PBEsol, corrected for its size, and set against HSE06's band edges", "program": "VASP 6.6.1, with our DFT code for the band edges and the permittivity, and pydefect 0.10.1 for the correction", "known_error": "Twenty-four acceptors' levels were 0.26 eV from measured ones on average, and mostly too deep; formation energies were 0.5 eV off for Schottky and Frenkel pairs, nearly all in halides, and a like calculation of neutral oxygen vacancies was 0.8 eV off."}, "notes": ["Charges from +1 to −1 were calculated, in a supercell of 54 atoms whose images lie 11.0 Å apart. There, at one mean-value k-point, away from Γ, VASP relaxed nine defect structures with PBEsol, and then, with r²SCAN+rVV10, the best at each charge that the defect held. A relaxation stops, often at its first step in the second functional, once it is predicted to gain under 4 meV more in the first or 8 meV in the second, and that gain is counted. One that runs out of steps may have up to 50 meV left. The size correction (after Kumagai and Oba) uses a static permittivity of 6 to 43 by axis.", "This Al has no valence electron left to give once the defect's charge is −1, so at +1 the further holes are on the host's atoms, some of which may have formed a new bond. Only the nearest neighbours are listed, so longer bonds may be left out.", "The remaining notes are on the crystal's structure and ground state.", "The gap in r²SCAN+rVV10 is typically 20 to 30% too narrow, by our tests."], "caution": "Some of these results are doubtful; see the notes after them.", "values": {"host_band_gap_eV": 1.68, "stable_charges": [1, -1], "further_charges_may_be_stable": true, "transition_levels": [{"charges": "+1/-1", "above_valence_band_eV": 0.23, "below_conduction_band_eV": 1.45}], "formation_energy_with_fermi_level_at_valence_band_top_eV": {"+1": 1.45, "-1": 1.9}, "formation_energy_with_fermi_level_in_mid_gap_eV": 1.06, "growth_for_these_energies": {"favours_the_defect": "most", "chemical_potentials_from_elements_at_0_K_eV": {"Al": -2.6, "Zr": -4.65}, "in_equilibrium_with": ["solid ZrS₃ from the Materials Project", "solid Al₂S₃ from the Materials Project"]}}, "structure": {"cell": {"a": 3.674, "c": 5.862}, "sites": [["Zr", "1a", 0, 0, 0], ["S", "2d", "1/3", "2/3", 0.2461]], "relaxed_in": "r²SCAN+rVV10", "starting_structure": "a calculated one from the Materials Project"}, "ground_state": {"method": "r²SCAN+rVV10", "program": "our DFT code", "energy_above_hull_meV_per_atom": 0, "magnetic_order": "none"}, "notes_on_the_results": {"notes": ["Aligned by the mean electrostatic potential, HSE06's valence-band top lies 0.31 eV below r²SCAN+rVV10's, and its conduction-band bottom 0.20 eV above r²SCAN+rVV10's, whose gap is 1.17 eV with the supercell's settings. Unless it is said below, a deep level stays put while those edges move, so its depth changes by that edge's shift.", "With r²SCAN+rVV10, VASP also ran the states that are stable or nearly so in a larger supercell, of 108 atoms whose images lie 14.0 Å apart, but at a charge of 0, a carrier that was held in the first cell didn't stay localised there. So they all keep the first cell's energies, of which that state's is less sure than usual.", "The level (+1/−1) takes more than one electron at once, but there the charge 0 lies 0.06 eV higher with its hole self-trapped (and its self-interaction taken out), so near that a negative U isn't shown.", "At a charge of −1, it has 6 S at 2.46 Å, where Zr had 6 S at 2.57 Å. At a charge of +1, it has 6 S at 2.29 to 2.51 Å, where Zr had 6 S at 2.57 Å, and lies 0.5 Å off the site, and 2 S atoms have moved 0.7 Å towards the defect's site.", "The following capture's numbers are only for information, and aren't settled, since one of its two states is never stable. At a charge of 0 the defect can capture an electron from the conduction-band bottom, which frees 1.51 eV. The atoms then move, by 3.4 amu^½ Å in mass-weighted distance, and give 0.61 eV to phonons, so the emission peaks at 0.89 eV. Of that relaxation, 0.19 eV is the correction for the cell's size, mostly for the ions' polarisation beyond it. The motion and its forces are only those within the cell. By the forces that set off that motion, the phonons' mean energy is 28 meV, and so the Huang–Rhys factor is 22. That makes the band 0.31 eV wide at half its height in the cold, and 0.44 eV at 300 K. The two states' parabolas cross 0.32 eV up, which is the classical barrier to capture without light. Any error in HSE06's gap passes into these energies. This capture is at the level (0/−1), 0.17 eV above the valence-band top and 1.51 eV below the conduction-band bottom. That isn't among the levels above, since the state at a charge of 0 misses being stable by 0.06 eV where it comes nearest. In that state the hole traps itself. It is shared by two S, which close from 3.45 to 3.09 Å and hold 33% and 31% of its orbital.", "With the Fermi level at the valence-band top, the formation energy is 1.74 eV at a charge of 0. By these runs that charge is never stable."]}, "run_times": {"this_property": ["Our DFT code, r²SCAN single point, 2 runs (3 atoms): 5 s (144 k-points) and 6 s (700 k-points) on 4 vCPUs (AMD EPYC).", "Our DFT code, r²SCAN single point with band energies, 3 runs (3 atoms): from 3 s (144 k-points, bands at 41 k-points) to 6 s (144 k-points, bands at 127 k-points) on 4 vCPUs (AMD EPYC), summing to 13 s.", "Our DFT code, HSE06 single point with band energies (3 atoms, 288 k-points, bands at 3 k-points): 21 s on 16 vCPUs (AMD EPYC).", "Our DFT code, r²SCAN DFPT Γ-point phonons, permittivity and Born charges with their ground state (3 atoms, 288 k-points, 288-point k-mesh for the density and further k-points of its own for the field's response): 17 s on 4 vCPUs (AMD EPYC).", "pydefect, finite-size charge corrections, 15 runs: 2 to 7 s each on 4 vCPUs, summing to 42 s.", "Its runs, timed or not, include those on the perfect crystal, and any on an element, but not those behind its hull of competing phases."]}}